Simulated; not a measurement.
{"material": "amorphous B₅₅Al₂₄Ge₁₂Si₉ oxide", "nominal_atomic_percent": {"Al": 9.21, "B": 21.11, "Ge": 4.61, "O": 61.61, "Si": 3.45}, "how_its_cells_were_made": "The learned potential PET-MAD-S 1.6 cooled 6 melts of about 99 atoms (starting temperature 3300 to 3800 K) at 90 to 100 K/ps, with its pressure corrected to DFT's, to 45% of their starting temperature, and then to 300 K in a few ps. VASP, in r²SCAN+rVV10 without spin, then relaxed each glass's atoms and volume at 0 K. Springs kept the hot anions from pairing. So fast a quench leaves more disorder than a real glass has, and the composition may really crystallise or unmix.", "cell": "Number 4 of 6. One cell's values scatter about the glass's.", "atoms_in_the_cell": {"Al": 9, "B": 21, "Ge": 4, "O": 61, "Si": 4}, "structure": {"method": "A learned potential's quench, last relaxed in r²SCAN+rVV10 by our DFT code.", "cubic_cell_side_angstrom": 10.722, "positions_angstrom": {"Al": [[5.75, 1.97, 4.78], [8.8, 8.84, 10.53], [7.09, 7.6, 6.69], [1.1, 3.43, 4.28], [6.88, 9.78, 2.32], [9.59, 5.18, 3.93], [0.71, 2.89, 9.42], [6.96, 7.07, 0.45], [9.79, 9.94, 5.63]], "B": [[4.24, 4.44, 4.35], [9.9, 7.88, 3.58], [1.99, 5.65, 3.59], [5.41, 8.77, 4.67], [8.47, 5.85, 6.89], [10.2, 4.85, 8.04], [4.86, 4.34, 0.89], [4.73, 0.6, 2.48], [8.5, 6.01, 9.44], [9.46, 10.61, 3.17], [2.97, 9.55, 7.58], [6.54, 4.28, 9.85], [1.7, 3.9, 7.01], [4.26, 10.63, 5.73], [8.65, 9.6, 7.76], [3.47, 5.53, 7.88], [4.65, 7.61, 7.02], [5.63, 8.46, 9.24], [7.0, 1.97, 9.23], [2.44, 1.24, 3.34], [1.85, 10.52, 5.55]], "Ge": [[1.3, 7.58, 1.8], [2.39, 5.21, 10.64], [2.4, 0.67, 9.62], [6.42, 5.21, 2.91]], "O": [[8.21, 9.29, 8.94], [9.91, 2.06, 9.21], [6.34, 6.61, 1.95], [5.65, 0.97, 3.34], [5.17, 5.42, 4.13], [1.34, 3.19, 5.96], [8.08, 4.86, 3.2], [5.53, 7.83, 5.7], [7.69, 6.15, 5.87], [5.81, 8.13, 7.87], [8.25, 0.04, 2.62], [2.15, 0.45, 4.44], [3.94, 1.05, 10.29], [0.8, 9.81, 5.91], [2.46, 9.83, 8.79], [1.89, 1.92, 8.58], [3.63, 4.88, 1.14], [6.48, 1.37, 10.33], [1.77, 9.22, 1.51], [1.36, 3.84, 10.68], [5.41, 9.79, 9.46], [5.64, 7.51, 10.14], [5.12, 0.86, 6.02], [2.91, 4.48, 7.18], [3.41, 0.78, 2.46], [5.26, 4.17, 10.3], [2.84, 4.77, 4.21], [9.64, 5.14, 9.23], [0.71, 5.06, 3.53], [4.52, 3.18, 4.66], [10.27, 9.6, 0.11], [1.44, 6.6, 0.4], [9.55, 10.64, 7.43], [1.78, 2.37, 3.13], [8.67, 7.08, 10.37], [5.36, 10.52, 1.4], [7.3, 5.37, 10.13], [3.5, 8.39, 7.21], [5.71, 3.93, 1.88], [4.33, 9.63, 4.83], [9.66, 5.16, 6.82], [8.37, 8.93, 6.55], [2.97, 10.57, 6.52], [9.75, 6.87, 4.43], [7.07, 3.31, 9.05], [10.64, 0.15, 2.46], [1.31, 0.76, 0.26], [9.5, 0.72, 4.63], [7.41, 2.43, 4.92], [0.7, 4.17, 8.06], [9.61, 9.2, 3.99], [9.39, 2.35, 6.64], [6.31, 8.87, 3.7], [8.07, 6.48, 8.07], [4.4, 6.24, 7.18], [9.92, 3.38, 4.34], [3.11, 5.83, 9.15], [10.33, 7.68, 2.28], [7.59, 1.21, 8.26], [2.27, 6.88, 3.11], [7.46, 8.82, 0.94]], "Si": [[0.58, 10.29, 1.1], [5.31, 0.27, 10.52], [9.16, 1.48, 7.95], [8.97, 2.25, 5.07]]}}, "density": {"method": "The volume that VASP's r²SCAN+rVV10 gave after the learned potential's quench.", "known_error": "It was 4% from the measured density (root mean square) in 45 oxide glasses and dense films.", "g_per_cm3": 2.49}, "thermal_conductivity": {"method": "Calculated by the harmonic theory of Allen and Feldman, in r²SCAN+rVV10 without spin, by our plane-wave PAW DFT code. That relaxed the cell's atoms again at its volume, to 0.003 eV/Å, and found its force constants by perturbation theory, at 500 eV and Γ. They were interpolated to 4×4×4 wavevectors, with the long-ranged forces of the Born charges. A mode's diffusivity sums its couplings to the others by the heat flux, and we gave that sum's delta function a Gaussian's standard deviation of 1.8 meV, which is four spacings of the lower half of the modes. The modes have Bose–Einstein statistics, and the structure is frozen at every temperature. Anharmonicity, the long free paths of sound waves, any electrons' heat and a film's interfaces are left out.", "known_error": "It usually reads low, and it failed its check on films. For about 55 bulk oxide glasses at room temperature, it gave a median 0.8 of the measured value, and 0.65 to 1.1 for eight in ten. About a quarter of those were measured as diffusivities, which we multiplied by our own heat capacities. For 19 oxide and nitride films the median was 0.8 too, but that range was 0.5 to 1.6, and it predicted the changes between one laboratory's films no better than assuming none. In–Zn and In–Ga–Zn oxides read 0.45 to 0.75, and no oxide of Hf or Zr could be checked. Other temperatures are nearly unchecked, and the cold values can be much lower still, as Si₃N₄'s was at 100 K.", "at_300_k_w_per_m_k": 0.724, "along_x_y_and_z_at_300_k_w_per_m_k": [0.757, 0.736, 0.679], "by_temperature_w_per_m_k": {"100 K": 0.371, "150 K": 0.504, "200 K": 0.599, "250 K": 0.669, "300 K": 0.724, "400 K": 0.801, "500 K": 0.852, "600 K": 0.886}}, "dielectric_response": {"method": "Perturbation theory in r²SCAN+rVV10 by our DFT code, on a shifted 2×2×2 mesh, with the ions' part from the harmonic modes at Γ. One soft mode can dominate that part in a cell.", "known_error": "These weren't themselves checked against measurements. In 356 oxide cells both constants were a median 2% above those of a method in VASP, whose static constant erred by about 25% against measured oxides. That one was 1.6 to 1.8 times too high for five of nine films with much La or Zr, and only 0.4 to 0.6 of the four highest measured constants, those of Nb₂O₅, SrTa₂O₆, LaLuO₃ and a bismuth borate.", "electronic_dielectric_constant": 2.38, "static_dielectric_constant": 5.21, "mean_born_charges_e": {"Al": 2.81, "B": 2.26, "Ge": 3.19, "O": -1.61, "Si": 3.24}}, "run_times": ["r²SCAN+rVV10 relaxation, perturbation theory with a field and Allen–Feldman sums in our DFT code (99 atoms): 387 s on 16 vCPUs (AMD EPYC)."]}